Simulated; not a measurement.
{"formula": "KBiSnS3", "space_group": "P2_1/m", "property": "refractive index and optical absorption", "method": {"name": "r²SCAN with spin–orbit coupling, by independent particles, with the shift that would give HSE06's gap without the coupling, and without excitons, local fields or phonons", "program": "dft", "known_error": "In our tests it missed 15 measured gaps of compounds of Tl, Pb or Bi by 0.4 eV on average, mostly too low, and eight refractive indices were 4% too high."}, "notes": ["Each transition is smeared by 0.1 eV, which limits how well an onset is placed.", "Local fields would lower the index and the absorption most for light polarised perpendicular to its layers. In our tests on four layered semiconductors, that index less the one within the layers was 0.2 to 0.6 too high, so a large birefringence may be half the real one, and a small one many times too small or of the wrong sign.", "The remaining notes are on the crystal's structure and ground state.", "Without spin–orbit coupling, the gap in r²SCAN+rVV10 of a compound of Pb, Bi or Po can be far wider than the real one, as it is in PbTe and Bi₂Te₃.", "With spin–orbit coupling a gap in r²SCAN+rVV10 is usually too narrow, so it needn't be nearer the real one than the gap without."], "caution": "Some of these results are doubtful; see the notes after them.", "structure": {"cell": {"a": 7.549, "b": 3.987, "c": 11.629, "beta": 106.46}, "sites": [["K", "2e", 0.079, 0.25, 0.18], ["Bi", "2e", 0.5667, 0.25, 0.1509], ["Sn", "2e", 0.3012, 0.25, 0.5435], ["S", "2e", 0.254, 0.25, 0.95], ["S", "2e", 0.5846, 0.25, 0.7362], ["S", "2e", 0.8516, 0.25, 0.3722]], "relaxed_in": "r²SCAN+rVV10", "starting_structure": "a calculated one from the Alexandria database"}, "values": {"refractive_index_at_long_wavelengths": 2.85, "electronic_permittivity": 8.15, "refractive_index_at_589_nm": 3.32, "refractive_index_at_589_nm_by_polarisation": {"along a": 3.19, "perpendicular to the ab plane": 3.32, "along b": 3.45}, "birefringence_at_long_wavelengths": 0.159, "birefringence_at_589_nm": 0.265, "abbe_number": null, "onset_of_direct_absorption_at_1_per_μm_eV": 1.71, "onset_above_band_gap_eV": 0.19, "onset_of_direct_absorption_at_10_per_μm_eV": 2.37, "direct_absorption_at_589_nm_per_μm": 7.7, "efficiency_of_an_ideal_solar_cell_0.5_μm_thick_by_direct_absorption_percent": 24.3}, "ground_state": {"method": "r²SCAN+rVV10", "program": "dft", "energy_above_hull_meV_per_atom": 43, "magnetic_order": "none"}, "notes_on_the_results": {"notes": ["Every transition is moved up by 0.32 eV, which without the coupling would make the least direct gap 2.12 eV, as in HSE06. The coupling narrows r²SCAN's least direct gap by 0.40 eV, to 1.39 eV, which the shift makes 1.71 eV. It narrows r²SCAN's band gap by 0.36 eV, and the same change turns the 1.89 eV in HSE06 into 1.52 eV.", "The polarisations' onsets lie close together: their spread, from where one reaches 1 per μm to where all do, is 0.02 eV.", "Up to 9 eV, the mean ε₂, smoothed by 0.1 eV, has a peak of 11 at 4.0 eV.", "Light of 589 nm lies above the direct gap, so the index there is the real part of a complex one, which we haven't tested and which can change fast with the wavelength. The mean index rises by 0.1563 from 656 to 486 nm, for an Abbe number of 14.8, which doesn't count, since the crystal absorbs at or near those wavelengths.", "Sunlight (AM1.5G) offers 28.2 mA/cm² above the band gap of 1.52 eV, of which a film 500 nm thick on a mirror, with no reflection at its front, absorbs 21.7 by direct transitions. With only the radiative loss of a perfect absorber with that gap, a film's efficiency would be 24.3%.", "Without the coupling, by the same functional and shift, absorption would reach 1 per μm at 2.20 eV, which is 0.31 eV above its band gap of 1.89 eV; the spread between polarisations would be 0.28 eV; the index at 589 nm would be 3.16; a film's efficiency would be 15.8%.", "The remaining notes are on the crystal's structure and ground state.", "The crystal's relaxation moved far from the starting structure."]}, "run_times": {"this_property": ["r²SCAN single point, 2 runs (12 atoms): 9 s (24 k-points) and 20 s (120 k-points) on 4 vCPUs (Intel Xeon).", "r²SCAN single point with band energies (12 atoms, 24 k-points, bands at 89 k-points): 13 s on 16 vCPUs (Intel Xeon).", "r²SCAN single point with band energies, 2 runs (12 atoms, 24 k-points): 17 s (bands at 34 k-points) and 24 s (bands at 48 k-points) on 4 vCPUs (Intel Xeon).", "HSE06 single point with band energies (12 atoms, 30 k-points, bands at 7 k-points): 24 s on 16 vCPUs (Intel Xeon).", "r²SCAN+SOC single point with band energies (12 atoms, 24 k-points, with a search for the band edges over many further k-points): 28 s on 16 vCPUs (Intel Xeon).", "r²SCAN+SOC single point with independent-particle optics (12 atoms, 36 k-points, 972-point k-mesh for the optics, 232 bands): 9.9 min on 16 vCPUs (Intel Xeon).", "r²SCAN single point with independent-particle optics (12 atoms, 36 k-points, 972-point k-mesh for the optics, 116 bands): 57 s on 16 vCPUs (Intel Xeon).", "r²SCAN single point with independent-particle optics (12 atoms, 48 k-points, 24-point k-mesh for the optics, 116 bands, k·p interpolation between the k-points): 56 s on 4 vCPUs (Intel Xeon).", "Together these used 3.3 vCPU-hours."]}}